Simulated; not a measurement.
{"formula": "PbAlO(BO3)", "space_group": "Pnma", "property": "relaxed structure and ground state", "method": {"name": "SCAN", "program": "VASP 6.6.1", "in_general": "The crystal is relaxed with density functional theory in VASP, a plane-wave PAW code, using SCAN, a meta-GGA functional, with spin. DFT starts from a learned potential's guess (PET-MAD or PET-OMat) where that lies near the starting structure, and from the starting structure too where the guess goes far. A few collinear magnetic orders are tried wherever a moment survives, and the relaxation keeps the starting symmetry unless such an order lowers it. All this is at 0 K, for perfectly ordered crystals, without zero-point energy, spin–orbit coupling, a Hubbard U or long-range dispersion forces. VASP gives the energies, forces and stresses, and our own optimiser moves the atoms and the cell, with the stress corrected for the finite cutoff.", "caveats": ["Spin–orbit coupling, which is left out, may narrow this gap. In our tests on 186 insulators with lead, pooled over methods from PBE and r²SCAN to hybrids and G₀W₀, it took 0.3 eV off the gap in the median, and up to 1.4."]}, "structure": {"cell": {"a": 6.962, "b": 5.739, "c": 8.033}, "sites": [["Pb", "4c", 0.0642, 0.25, 0.3632], ["Al", "4a", 0, 0, 0], ["B", "4c", 0.2712, 0.25, 0.7575], ["O", "4c", 0.1655, 0.25, 0.9019], ["O", "4c", 0.401, 0.25, 0.3891], ["O", "8d", 0.1733, 0.5439, 0.1841]], "relaxed_in": "SCAN", "starting_structure": "a measured one from the Crystallography Open Database", "before_relaxation": {"space_group": "Pnma", "cell": {"a": 6.921, "b": 5.713, "c": 8.021}, "sites": [["Pb", "4c", 0.0623, 0.25, 0.3619], ["Al", "4a", 0, 0, 0], ["B", "4c", 0.2701, 0.25, 0.7585], ["O", "4c", 0.1669, 0.25, 0.9039], ["O", "4c", 0.4002, 0.25, 0.3885], ["O", "8d", 0.1722, 0.5436, 0.1844]]}}, "values": {"volume_Å3_per_atom": 11.46, "density_g_per_cm3": 6.39, "formation_energy_eV_per_atom": -2.528, "band_gap_eV": 3.12, "least_direct_gap_eV": 3.2, "magnetic_order": "none"}, "measured": ["Measured at an unlisted temperature: a = 6.921 Å, b = 5.713 Å and c = 8.021 Å (Park et al., Solid State Sciences 5, 565, 2003; COD 1533961). The relaxed volume is 1.2% larger. In the measured cell, the relaxed fractional coordinates put every atom within 0.02 Å of its measured place."], "notes_on_the_results": {"notes": ["Relaxed PbAlO(BO₃): space group Pnma, 28 atoms in the primitive cell, 11.46 Å³ per atom, 6.39 g/cm³", "Neighbours: Pb has 4 O (1 at 2.32, 2 at 2.34 and 1 at 2.35 Å) [PbO₄, all to one side, with angles of 68, 74, 92 and 124°]. Al has 6 O (2 at 1.82, 2 at 1.92 and 2 at 2.00 Å) [AlO₆ octahedron, angles 81 to 99°]. B has 3 O (1 at 1.37 and 2 at 1.38 Å). O1 has 1 B at 1.37 Å and 2 Al at 2.00 Å. O2 has 2 Al at 1.82 Å (104° apart) and 2 Pb at 2.32 and 2.35 Å. O3 has 1 B at 1.38 Å, 1 Al at 1.92 Å (B–O–Al 128°) and 1 Pb at 2.34 Å. The shortest Al–Al distance is 2.87 Å, Pb–Al 3.28 Å and Pb–Pb 3.72 Å.", "Formation energy: −2.528 eV per atom, from fcc Pb (space group Fm-3m), fcc Al (space group Fm-3m), α-rhombohedral B (space group R-3m) and O₂ molecules.", "Magnetism: no moments survive from a start with parallel spins.", "Band gap (SCAN): 3.12 eV, indirect, from Γ to a point near k = (0, 0.23, 0.26). The least direct gap is 3.20 eV, at a point near k = (0, 0.07, 0). Spin–orbit coupling, which is left out, may narrow this gap. In our tests on 186 insulators with lead, pooled over methods from PBE and r²SCAN to hybrids and G₀W₀, it took 0.3 eV off the gap in the median, and up to 1.4. Here k is in the reciprocal axes of the conventional cell."]}, "run_times": {"this_calculation": ["VASP, SCAN single point (28 atoms, 16 k-points, spin-polarised, light settings): 13 min on 4 vCPUs (AMD EPYC).", "VASP, SCAN single point (28 atoms, 72 k-points): 3.4 min on 16 vCPUs (AMD EPYC).", "The learned potential PET-OMat, finite-difference Hessian to precondition DFT's relaxation (28 atoms): 10 s on 4 vCPUs (AMD EPYC).", "VASP, SCAN relaxation (28 atoms, 16 k-points, 4 steps): 5.7 min on 16 vCPUs (AMD EPYC).", "VASP, SCAN single point with band energies (28 atoms, 36 k-points, bands at 125 k-points): 14 min on 16 vCPUs (AMD EPYC).", "Together these used 7.2 vCPU-hours."]}}